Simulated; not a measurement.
{"formula": "CaB2O(OH)6·2H2O", "space_group": "P-1", "property": "band gap", "method": {"name": "HSE06, without phonons or spin–orbit coupling, but for the values that name the coupling", "program": "dft"}, "notes": ["Coordinates of k are in the reciprocal axes of the conventional cell."], "values": {"band_gap_eV": 7.27, "gap_type": "indirect", "valence_top_at": "zone-boundary point k = (0, 0.5, 0.5)", "conduction_bottom_at": "Γ", "least_direct_gap_eV": 7.33, "least_direct_gap_at": "Γ", "band_gap_with_spin_orbit_eV": 7.27}, "structure": {"cell": {"a": 6.451, "b": 7.709, "c": 8, "alpha": 68.81, "beta": 68.27, "gamma": 74.08}, "sites": [["Ca", "2i", 0.0952, 0.501, 0.2366], ["H", "2i", 0.0873, 0.1766, 0.6062], ["H", "2i", 0.1525, 0.7513, 0.4205], ["H", "2i", 0.2106, 0.1952, 0.0451], ["H", "2i", 0.1781, 0.8999, 0.0422], ["H", "2i", 0.2625, 0.9954, 0.2731], ["H", "2i", 0.3063, 0.934, 0.4763], ["H", "2i", 0.3805, 0.982, 0.6937], ["H", "2i", 0.4078, 0.2663, 0.7043], ["H", "2i", 0.3975, 0.4197, 0.4464], ["H", "2i", 0.5083, 0.3243, 0.9939], ["B", "2i", 0.1244, 0.8219, 0.8435], ["B", "2i", 0.3499, 0.4991, 0.7926], ["O", "2i", 0.0138, 0.7068, 0.4422], ["O", "2i", 0.1186, 0.0944, 0.1175], ["O", "2i", 0.1522, 0.6461, 0.8058], ["O", "2i", 0.2061, 0.784, 0.006], ["O", "2i", 0.2412, 0.9692, 0.6814], ["O", "2i", 0.3016, 0.3845, 0.6995], ["O", "2i", 0.3557, 0.3832, 0.9857], ["O", "2i", 0.3619, 0.9123, 0.3503], ["O", "2i", 0.4319, 0.4363, 0.3124]], "relaxed_in": "r²SCAN+rVV10", "starting_structure": "a measured one from the Crystallography Open Database"}, "ground_state": {"method": "r²SCAN+rVV10", "program": "dft", "energy_above_hull_meV_per_atom": 0, "band_gap_eV": 5.89, "magnetic_order": "none"}, "notes_on_the_results": {"notes": ["Spin–orbit coupling doesn't change the gap in r²SCAN on this structure, and so is taken not to change HSE06's."], "on_the_method": {"known_error": "In our tests on 19 crystals other than halides to which it gave over 6 eV, HSE06 missed the measured gap, mostly an edge of absorption, by 0.65 eV on average, and was usually too narrow."}}, "run_times": {"this_property": ["HSE06 single point with band energies (44 atoms, 3×3×3 k-mesh, bands at 7 k-points): 42 s on 16 vCPUs (AMD EPYC).", "r²SCAN single point, 2 runs (44 atoms): 8 s (36 k-points) and 16 s (120 k-points) on 16 vCPUs (AMD EPYC).", "r²SCAN single point with band energies, 2 runs (44 atoms, 36 k-points): 9 s (bands at 29 k-points) and 25 s (bands at 144 k-points) on 16 vCPUs (AMD EPYC).", "r²SCAN+SOC single point with band energies (44 atoms, 36 k-points, with a search for the band edges over many further k-points): 21 s on 16 vCPUs (AMD EPYC).", "Together these used 32 vCPU-minutes.", "Of these, the runs added for a study of the band edges with spin–orbit coupling (methods run: r²SCAN, r²SCAN+SOC) used 21 vCPU-minutes.", "A calculation may also rest on runs that weren't added for it."]}}